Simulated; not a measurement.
{"property": "adsorption energy", "adsorbate": "SiH2Cl2", "adsorbate_name": "dichlorosilane", "adsorbate_formula": "H2Cl2Si", "surface": "bare Nb(110)", "series": ["Adsorption of the chlorosilanes on bare Nb(110), changing the number of Cl", "Adsorption of SiH2Cl2 on the close-packed faces of bare metals, changing the metal"], "definition": "The energy of the slab with one adsorbate, less those of the relaxed clean slab and the free adsorbate, so that a negative one means binding. It has no zero-point, thermal or spin–orbit term.", "method": "Plane-wave PAW DFT, with a dipole correction and Gaussian smearing of 0.2 eV, extrapolated to none. r²SCAN+rVV10 relaxed the slabs at a cutoff of 570 eV with a Γ-centred 3×3 mesh. rev-vdW-DF2 and vdW-DF2 each relaxed the lowest structure and its references again, with no search of its own (so a looser form may be lower in it) and with the slab scaled to its own lattice, at 510 eV (570 for vdW-DF2). The free adsorbate is in a box, at Γ with 0.01 eV of smearing. The DFT code's cutoffs are the middle of a smooth edge, and its single points have its search for lower electronic states. The slab's runs have no spin.", "slab": "The slab was cut from the bulk crystal, with 4 atomic layers. The lowest 2 are held at the bulk's places. Its cell has 64 Nb, and one adsorbate on one side, which is 0.81 per nm².", "search": "The learned potential PET-MAD with D3 and another learned potential proposed poses from 208 starts and 48 further moves. DFT took a few steps in 11 trials, and went on to relax 3. The search was for the whole molecule, and didn't look for its reactions, whose products may lie much lower. Starts were put in contact, so a barrier may lie between the gas and a structure here.", "known_errors": "Against 16 measured energies of NH₃ and small organic molecules on Cu, Ag, Au and Pt, r²SCAN+rVV10 failed our check. It missed them by 0.22 eV on average (31% of their mean), always binding too strongly, and changes between like cases by 0.22 eV (42%). The other methods' errors in the energies were 11% in rev-vdW-DF2, 34% in vdW-DF2 and 55% in RPBE (4 cases). None of those adsorbates had Cl or Si. Against the RPA on its own structures, on Cu, Ru, Mo and TiN, r²SCAN+rVV10 bound molecules more strongly by 0.42 eV on average (44%, in 38 cases), and atoms and radicals by 0.45 eV (12%, in 17). rev-vdW-DF2 did so by 21% and 13%. In 70 random cases, two searches that were at least as thorough as this one differed by over 0.05 eV in five (by up to 1.2 eV, or about 50%), and in a sixth only one of them found a minimum with the molecule whole. So a lower structure is missed in a few per cent or more. In 25 cases, 1.3 to 2 times the area moved the energy by 0.02 eV on average (1%), and 0.19 at most. On ten metallic faces two more held layers moved CO's and O's energies by 0.06 eV on average (2%), and by 0.13 at most.", "adsorption_energy_eV": {"r²SCAN+rVV10": -2.38, "rev-vdW-DF2": -2.06, "vdW-DF2": null}, "why_null": {"vdW-DF2": "It didn't keep this form in that functional. It is split into ClSi (bonded to the surface's Nb), 2 × H (bonded to the surface's Nb) and Cl (bonded to the surface's Nb). Within the adsorbate 2 Si–H and 1 Si–Cl bonds opened."}, "agreement": "The 2 functionals agree on the sign. They span 0.32 eV, or 13% of r²SCAN+rVV10's value.", "lower_product_from_another_start": {"about": "So in r²SCAN+rVV10 the whole adsorbate is at best metastable. The barrier to this wasn't calculated and may be high, and other products may lie lower.", "binding": "It is split into SiH (bonded to the surface's Nb), H (bonded to the surface's Nb) and 2 × Cl (bonded to the surface's Nb). Within the adsorbate 1 Si–H and 2 Si–Cl bonds opened.", "energy_from_the_same_zero_eV": {"r²SCAN+rVV10": -6.14, "rev-vdW-DF2": -5.46, "vdW-DF2": -4.49}}, "log10_of_the_desorption_rate_per_s": {"about": "Only an estimate, which takes the binding energy for the barrier. Its prefactor of 1e16 per second is assumed, and could be off by two or three powers of ten. Each 0.1 eV of error in the energy is about another, and r²SCAN+rVV10 mostly binds too strongly, so the true rate is probably higher, and may lie outside the range. A reaction may come first.", "150 °C": {"r²SCAN+rVV10": -12, "range_over_the_functionals": [-12, -9]}, "300 °C": {"r²SCAN+rVV10": -5, "range_over_the_functionals": [-5, -2]}}, "in_r²SCAN+rVV10": {"geometry": {"about": "A bond here is a distance within 0.4 Å of the sum of two covalent radii, or 0.3 Å with H.", "binding": "Its Si is bonded to 4 Nb of the surface; 2 of its H are each bonded to 1 Nb of the surface; 2 of its Cl are each bonded to 1 Nb of the surface.", "bonds_to_the_surface": {"adsorbate Si (which had bonds to 2 Cl and 2 H) to surface Nb": {"ang": [2.52, 2.52, 2.94, 2.94], "bond_index_ICOBI": [0.44, 0.44, 0.18, 0.18]}, "adsorbate H (which had bonds to 1 Si) to surface Nb": {"ang": [1.93, 1.93], "bond_index_ICOBI": [0.28, 0.28]}, "adsorbate Cl (which had bonds to 1 Si) to surface Nb": {"ang": [2.76, 2.77], "bond_index_ICOBI": [0.26, 0.26]}}, "height_of_its_lowest_Si_over_the_outermost_Nb_ang": 1.82, "its_most_changed_bonds_free_and_adsorbed_ang": {"Si–H": [[1.473, 1.651], [1.473, 1.65]], "Si–Cl": [[2.04, 2.193], [2.04, 2.188]]}, "largest_move_in_the_slab_but_for_H_ang": {"Nb": 0.27}, "shortest_distance_to_its_periodic_images_ang": 8.6}, "parts_of_the_energy_eV": {"straining_the_slab": 0.4, "straining_the_adsorbate": 2.51, "joining_the_two_in_those_shapes": -5.29}, "rVV10's_term_within_the_whole_eV": -0.41, "bader_charges_e": {"net_on_the_adsorbate's_atoms": -1.24, "at_its_closest_bonds_before_and_after": {"adsorbate H (which had bonds to 1 Si)": [-0.68, -0.64], "adsorbate Cl (which had bonds to 1 Si)": [-0.78, -0.76], "adsorbate Si (which had bonds to 2 Cl and 2 H)": [2.91, 1.55], "surface Nb": [-0.11, 0.26]}}, "dipole_of_the_free_adsorbate_debye": 1.12, "work_function_clean_and_covered_eV": [4.67, 4.65], "d_band_centre_of_the_clean_site_from_the_fermi_level_eV": {"Nb": 0.98}, "vibrations": {"about": "Harmonic and unscaled. The slab is fixed but for atoms bonded to the adsorbate (unless 6.5 or more times as heavy as their partner), so some modes are partly the slab's. The zero-point change is with all of it fixed. The adsorbed list has only modes with over 12% of their kinetic energy on the adsorbate. Modes against the surface are rough, and those under 100 cm⁻¹ aren't listed.", "free_per_cm": [2277, 2264, 956, 874, 713, 596, 584, 522, 186], "adsorbed_per_cm": [1416, 1409, 1237, 1213, 653, 637, 402, 392, 290, 268, 169, 166, 147, 114], "change_of_zero_point_energy_on_adsorption_eV": -0.04}, "structure": {"about": "In Å, from the slab's nearest atom, with z along the outward normal.", "cell_ang": [[11.411, 0.0, 0.0], [-3.804, 10.758, 0.0], [0.0, 0.0, 28.0]], "adsorbate": ["Si -0.96 -1.36 1.88", "H -1.92 -2.71 1.93", "H -0.01 -0.02 1.93", "Cl 0.58 -2.46 2.99", "Cl -2.50 -0.28 3.00"], "nearest_atoms_of_the_slab": ["Nb 0.00 0.00 0.00", "Nb -1.93 -2.73 0.00", "Nb 1.05 -2.79 0.28", "Nb -2.98 0.06 0.28", "Nb 2.86 -0.02 0.02", "Nb -0.95 -5.42 0.02", "Nb -4.79 -2.70 0.02", "Nb -0.98 2.69 0.02", "Nb 1.89 2.67 0.05", "Nb -3.82 -5.40 0.05"]}}, "as_the_other_functionals_relaxed_it": {"rev-vdW-DF2": {"lattice_longer_by_percent": 0.0, "bond_from_its_Si_to_Nb_ang": 2.53}}, "orbital_levels_from_the_vacuum_eV": {"about": "An empty level within 1.2 eV of the vacuum is left out.", "r²SCAN+rVV10": {"free_adsorbate": {"highest_filled": -8.08}}}, "runs_below": "They are those on the slab with its adsorbate, and any that ran out of memory. The references' had like inputs, and are left out with their warnings. The first steps were stopped after six on purpose, which the DFT code can call a failure.", "run_times": ["relaxations with a learned potential, and not DFT (69 atoms): 26 s on one shared H100.", "search for poses with the learned potential PET-MAD-S 1.6.0 and D3 (69 atoms): 567 s on 16 vCPUs (AMD EPYC).", "r²SCAN+rVV10 first steps from several poses in the DFT code, 4 runs (69 atoms): 503 to 3,567 s each on 8 vCPUs (AMD EPYC, Intel Xeon).", "r²SCAN+rVV10 relaxation, 3 runs (69 atoms): 653 to 1,268 s each on 8 vCPUs (Intel Xeon).", "r²SCAN+rVV10 forces at displaced structures, for vibrations, in the DFT code (69 atoms): 9,438 s on 8 vCPUs (Intel Xeon).", "r²SCAN+rVV10 single point, 2 runs (69 atoms): 298 to 630 s each on 16 vCPUs (Intel Xeon).", "rev-vdW-DF2 relaxation, 2 runs (69 atoms): 461 to 465 s each on 8 vCPUs (Intel Xeon).", "rev-vdW-DF2 single point, 2 runs (69 atoms): 81 to 110 s each on 16 vCPUs (Intel Xeon).", "run in the DFT code that needed more memory, 2 runs: 267 to 446 s each on 8 vCPUs (Intel Xeon).", "vdW-DF2 relaxation, 2 runs (69 atoms): 407 to 1,309 s each on 16 vCPUs (Intel Xeon).", "vdW-DF2 single point, 2 runs (69 atoms): 146 to 149 s each on 16 vCPUs (Intel Xeon)."]}